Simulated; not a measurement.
{"formula": "Sr2GaAlSe5", "space_group": "Cmc2_1", "property": "point defect", "of": {"defect": "Si on Al's site"}, "method": {"name": "r²SCAN+rVV10 supercell at one k-point, searched from several starting structures in PBEsol, corrected for its size, and set against HSE06's band edges", "program": "VASP 6.6.1, with our DFT code for the band edges and the permittivity, and pydefect 0.10.1 for the correction"}, "notes": ["Charges from +1 to −1 were calculated, in a supercell of 54 atoms whose images lie 11.0 Å apart. There, at one mean-value k-point, away from Γ, VASP relaxed eleven defect structures with PBEsol, and then, with r²SCAN+rVV10, the best at each charge that the defect held. A relaxation stops, often at its first step in the second functional, once it is predicted to gain under 4 meV more in the first or 8 meV in the second, and that gain is counted. One that runs out of steps may have up to 50 meV left. The size correction (after Kumagai and Oba) uses a static permittivity of 12.5 to 16.3 by axis.", "Only the nearest neighbours are listed, so longer bonds may be left out.", "The remaining notes are on the crystal's structure and ground state.", "The gap in r²SCAN+rVV10 is typically 20 to 30% too narrow, by our tests."], "caution": "Some of these results are doubtful; see the notes after them.", "values": {"host_band_gap_eV": 2.27, "stable_charges": [1, 0, -1], "transition_levels": [{"charges": "+1/0", "above_valence_band_eV": 1.13, "below_conduction_band_eV": 1.14}, {"charges": "0/-1", "above_valence_band_eV": 1.48, "below_conduction_band_eV": 0.78}], "formation_energy_with_fermi_level_at_valence_band_top_eV": {"+1": -0.31, "0": 0.82, "-1": 2.31}, "formation_energy_with_fermi_level_in_mid_gap_eV": 0.82, "growth_for_these_energies": {"favours_the_defect": "most", "chemical_potentials_from_elements_at_0_K_eV": {"Si": 0.0, "Al": -1.42}, "in_equilibrium_with": ["the phases into which the crystal would decompose, in its place", "elemental Si", "solid SrSe from the Materials Project", "solid SrAl₂Se₄ from the Materials Project", "solid Sr₂SiSe₄ from our own calculations"]}, "unpaired_electrons": {"+1": 0, "0": 1, "-1": 0}, "capture_of_a_carrier": {"charge_before": 1, "captures": "electron", "zero_phonon_line_eV": 1.14, "relaxation_energy_eV": 0.71, "mean_phonon_energy_meV": 21, "huang_rhys_factor": 34.0, "classical_barrier_to_nonradiative_capture_eV": 0.06, "emission_peak_if_radiative_eV": null, "emission_width_at_300_K_eV": null}}, "structure": {"cell": {"a": 3.889, "b": 18.713, "c": 12.404}, "sites": [["Sr", "4a", 0, 0.1156, 0], ["Sr", "4a", 0, 0.1231, 0.3794], ["Ga", "4a", 0, 0.4371, 0.2329], ["Al", "4a", 0, 0.2265, 0.6575], ["Se", "4a", 0, 0.0429, 0.6222], ["Se", "4a", 0, 0.2835, 0.0216], ["Se", "4a", 0, 0.3114, 0.2926], ["Se", "4a", 0, 0.3525, 0.687], ["Se", "4a", 0, 0.4956, 0.4007]], "relaxed_in": "r²SCAN+rVV10", "starting_structure": "a calculated one from the Alexandria database"}, "ground_state": {"method": "r²SCAN+rVV10", "program": "our DFT code", "energy_above_hull_meV_per_atom": 67, "magnetic_order": "none"}, "notes_on_the_results": {"notes": ["Aligned by the mean electrostatic potential, HSE06's valence-band top lies 0.32 eV below r²SCAN+rVV10's, and its conduction-band bottom 0.17 eV above r²SCAN+rVV10's, whose gap is 1.77 eV with the supercell's settings. Unless it is said below, a deep level stays put while those edges move, so its depth changes by that edge's shift.", "At a charge of +1, it has 5 Se at 2.27 to 2.56 Å, where Al had 5 Se at 2.39 to 2.66 Å. At a charge of 0, with one unpaired electron and 38% of the atoms' spin on one Si, it has 5 Se at 2.34 to 2.81 Å, where Al had 5 Se at 2.39 to 2.66 Å. At a charge of −1, it has 5 Se at 2.43 to 2.96 Å, where Al had 5 Se at 2.39 to 2.66 Å.", "These energies put the crystal 67 meV per atom above its competing phases of other formulas, so it is taken as level with them, which narrows the chemical potentials' range or fixes them.", "At a charge of +1 the defect can capture an electron from the conduction-band bottom, which frees 1.14 eV. The atoms then move, by 4.8 amu^½ Å in mass-weighted distance, and give 0.71 eV to phonons, so the emission peaks at 0.43 eV. Of that relaxation, 0.16 eV is the correction for the cell's size, mostly for the ions' polarisation beyond it. The motion and its forces are only those within the cell. By the forces that set off that motion, the phonons' mean energy is 21 meV, and so the Huang–Rhys factor is 34. That makes the band 0.29 eV wide at half its height in the cold, and 0.46 eV at 300 K. The two states' parabolas cross 0.06 eV up, which is the classical barrier to capture without light. Any error in HSE06's gap passes into these energies. Stiff modes rule the phonons' mean energy, so the Huang–Rhys factor is a lower bound. By these energies so much of what the capture frees goes to phonons that it would hardly give light, so its peak and width are only for information. In our tests in GaN, this method's emission peaks were 0.15 to 0.9 eV too low.", "With the Fermi level less than 0.31 eV above the valence-band top its energy is below zero, so it would form until it had pushed the Fermi level back. No growth is in equilibrium with so unstable a crystal. Its own atoms' chemical potentials are on average 0.07 eV higher than those that are used, and one element's may be many times that, which would shift the formation energies, but not the levels."], "on_the_method": {"known_error": "Twenty donors' levels were 0.15 eV from measured ones on average, but the seven deeper than 0.1 eV were 0.4 off and the worst 1.4; formation energies were 0.5 eV off for Schottky and Frenkel pairs, nearly all in halides, and a like calculation of neutral oxygen vacancies was 0.8 eV off."}}, "run_times": {"this_property": ["Our DFT code, r²SCAN single point, 2 runs (18 atoms): 13 s (20 k-points) and 39 s (80 k-points) on 4 vCPUs (AMD EPYC).", "Our DFT code, r²SCAN single point with band energies (18 atoms, 20 k-points, bands at 48 k-points): 17 s on 16 vCPUs (AMD EPYC).", "Our DFT code, r²SCAN single point with band energies, 2 runs (18 atoms): 20 s (20 k-points, bands at 8 k-points) and 31 s (81 k-points, bands at 4 k-points) on 4 vCPUs (AMD EPYC).", "Our DFT code, HSE06 single point with band energies (18 atoms, 20 k-points, bands at 1 k-point): 3.3 min on 16 vCPUs (AMD EPYC).", "Our DFT code, r²SCAN DFPT Γ-point phonons, permittivity and Born charges with their ground state (18 atoms, 40 k-points, further k-points of its own for the field's response): 2.8 min on 16 vCPUs (AMD EPYC).", "pydefect, finite-size charge corrections, 11 runs: 2 to 3 s each on 4 vCPUs, summing to 32 s.", "Its runs, timed or not, include those on the perfect crystal, and any on an element, but not those behind its hull of competing phases."]}}